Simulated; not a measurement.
{"formula": "C4H6DyFO6", "space_group": "C2/m", "property": "dielectric response", "method": {"name": "r²SCAN perturbation theory for the field, and r²SCAN+rVV10 finite displacements for the vibrations, at 0 K", "program": "our DFT code", "known_error": "In our tests against measurements, in r²SCAN, electronic permittivities of main-group and closed-shell compounds were typically 4% too high (65 crystals); in oxides with 4f in the core, three electronic ones were within 7%, but no tested crystal was molecular or hydrogen-bonded."}, "notes": ["Harmonic stretches of bonds to H lie several per cent above the real ones.", "The indices and the reflectance, at normal incidence, hold well below the gap and above the vibrations, and the polarisability is by Clausius and Mossotti's relation. A single permittivity is a mean over directions, and the single index and the reflectance follow from the mean electronic permittivity. The principal indices are listed lowest first, and the birefringence is their spread.", "Tensors have x along a and y in the plane of a and b, and a Born tensor is that of the atom at its site's listed position, with a row for each direction of the field. An element's sites are numbered in the structure's order.", "The listed frequencies are harmonic, at Γ and transverse, with each degenerate set given once, and a negative one is imaginary. Stability away from Γ wasn't calculated.", "The remaining notes are on the crystal's structure and ground state.", "Dy is calculated as trivalent, with its 4f electrons held in the core, so their moment and levels are left out. Its PAW file is pslibrary's, regenerated with an added f projector that was set by agreement with VASP.", "The gap in r²SCAN+rVV10 is usually too narrow, but the 4f levels that are left out, above all Pr's and Tb's, can really lie inside a wide gap, and make the real one narrower still."], "caution": "Some of these results are doubtful; see the notes after them.", "structure": {"cell": {"a": 9.018, "b": 9.714, "c": 8.809, "beta": 119.22}, "sites": [["Dy", "4i", 0.1003, 0, 0.2358], ["H", "8j", 0.0504, 0.3906, 0.242], ["H", "8j", 0.1223, 0.3359, 0.9596], ["H", "8j", 0.1698, 0.078, 0.5835], ["C", "8j", 0.0872, 0.3752, 0.8301], ["C", "8j", 0.1324, 0.2707, 0.7319], ["O", "4i", 0.2067, 0, 0.5399], ["O", "4i", 0.3257, 0, 0.1594], ["O", "8j", 0.079, 0.1492, 0.7211], ["O", "8j", 0.2206, 0.3088, 0.6652], ["F", "4g", 0, 0.1312, 0]], "relaxed_in": "r²SCAN+rVV10", "starting_structure": "a measured one from the Crystallography Open Database"}, "values": {"static_permittivity": null, "electronic_permittivity": 2.59, "ionic_permittivity": null, "refractive_index": 1.61, "principal_refractive_indices": [1.504, 1.643, 1.679], "birefringence": 0.175, "reflectance_below_the_gap": 0.055, "electronic_polarisability_Å3_per_formula_unit": 13.9, "static_permittivity_tensor": null, "electronic_permittivity_tensor": [[2.64, 0, -0.15], [0, 2.82, 0], [-0.15, 0, 2.32]], "born_charges_e": [{"site": "Dy", "mean": 3.92, "tensor": [[4.06, 0, -0.02], [0, 4.14, 0], [-0.21, 0, 3.56]]}, {"site": "H1", "mean": 0.1, "tensor": [[0.12, -0.05, 0.02], [0.09, 0.04, 0.04], [0.02, 0.04, 0.14]]}, {"site": "H2", "mean": 0.03, "tensor": [[0.13, 0.01, 0.07], [-0.05, -0.01, 0.04], [-0.01, -0.02, -0.02]]}, {"site": "H3", "mean": 0.61, "tensor": [[0.58, -0.25, -0.11], [-0.27, 0.71, 0.21], [-0.18, 0.28, 0.53]]}, {"site": "C1", "mean": 0.41, "tensor": [[0.09, 0.42, 0.18], [0.71, 0.92, -0.09], [0.13, -0.09, 0.22]]}, {"site": "C2", "mean": 1.75, "tensor": [[2.04, 0.87, -0.74], [0.88, 2.49, 0.09], [-0.53, 0.2, 0.72]]}, {"site": "O1", "mean": -1.23, "tensor": [[-1.0, 0, 0.02], [0, -1.22, 0], [0.16, 0, -1.47]]}, {"site": "O2", "mean": -1.1, "tensor": [[-1.03, 0, -0.03], [0, -1.83, 0], [0.03, 0, -0.45]]}, {"site": "O3", "mean": -1.63, "tensor": [[-1.54, -1.03, 0.2], [-0.65, -2.57, -0.22], [0.25, -0.08, -0.79]]}, {"site": "O4", "mean": -1.45, "tensor": [[-2.0, -0.64, 0.42], [-0.92, -1.54, 0.07], [0.28, -0.1, -0.8]]}, {"site": "F", "mean": -1.23, "tensor": [[-0.87, 0, -0.06], [0, -1.17, 0], [0.05, 0, -1.65]]}], "infrared_active_frequencies_cm-1": [-128, 92, 110, 118, 140, 160, 166, 179, 194, 214, 224, 242, 246, 277, 297, 313, 337, 348, 386, 422, 482, 564, 570, 580, 722, 730, 754, 794, 946, 967, 1003, 1004, 1057, 1125, 1237, 1254, 1314, 1360, 1434, 1436, 1458, 1485, 1538, 1605, 1657, 3042, 3046, 3096, 3096, 3523, 3527], "permittivity_that_each_adds": null, "other_optical_frequencies_cm-1": [-93, 48, 60, 94, 108, 126, 140, 153, 163, 167, 174, 199, 200, 217, 230, 268, 276, 282, 326, 342, 377, 392, 405, 484, 558, 569, 586, 696, 732, 735, 863, 947, 973, 1004, 1005, 1058, 1120, 1241, 1260, 1315, 1367, 1425, 1455, 1460, 1486, 1547, 1618, 1658, 3042, 3047, 3096, 3097, 3518, 3518], "highest_polar_longitudinal_frequency_cm-1": 3545}, "ground_state": {"method": "r²SCAN+rVV10", "program": "our DFT code", "energy_above_hull_meV_per_atom": 127, "magnetic_order_without_4f_moments": "none"}, "notes_on_the_results": {"notes": ["Light that passes straight through the layers has indices of 1.623 and 1.679, which differ by 0.056.", "The static permittivity is too unsure to count as a result. A vibration at Γ is imaginary, at 128i cm⁻¹, so in r²SCAN+rVV10 the crystal would distort, unless zero-point motion or heat holds it. The ions' response holds only at a minimum. Moving the atoms along the vibration at 128i cm⁻¹ would lower the space group to C2. From the electrons and the real vibrations alone, the static permittivity would be 5.25 along b, and from 4.38 to 5.61 in the plane of a and c, with a mean of 5.08. That leaves out a polar vibration that came out imaginary or at zero, so a real crystal's value may be far higher for a field along that vibration's dipole.", "The lowest optical vibration's kinetic energy is 51% H, 35% O and 10% C, and the highest one's 96% H.", "By site, the lowest vibration's kinetic energy is 48% H3 and 21% O3.", "The structure's symmetry forbids piezoelectricity.", "The remaining notes are on the crystal's structure and ground state.", "Its volume ends 6% smaller than in the measured structure from which it began. The calculation leaves out thermal and zero-point expansion."]}, "run_times": {"this_property": ["Our DFT code, r²SCAN+rVV10 finite-difference Γ-point phonons with their ground state (36 atoms, 32 k-points): 69 min on 16 vCPUs (Intel Xeon).", "Our DFT code, r²SCAN DFPT permittivity and Born charges with their ground state (36 atoms, 32 k-points): 3.0 min on 16 vCPUs (Intel Xeon).", "Together these used 19 vCPU-hours."]}}